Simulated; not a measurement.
{"formula": "ScAl3C3", "space_group": "P6_3/mmc", "property": "point defect", "of": {"defect": "C on Al's site", "site": ["Al", "2c", "1/3", "2/3", 0.25]}, "method": {"name": "HSE06 supercell at one k-point, with the atoms held where r²SCAN left them after a search in PBEsol, and corrected for its size", "program": "VASP 6.6.1, with our DFT code for the band gap and the permittivities, and pydefect 0.10.1 for the correction", "known_error": "This sort of defect wasn't checked systematically, but donors' levels deeper than 0.1 eV were 0.3 eV from measured ones on average, and anion vacancies' 0.5 eV."}, "notes": ["Only the nearest neighbours are listed, so longer bonds may be left out.", "A shallow level's depth isn't the hybrid's own, since the model takes its mass and permittivity from the study in r²SCAN.", "The remaining notes are on the crystal's structure and ground state.", "In an intermetallic compound, boride, carbide or silicide of a transition metal, the gap in r²SCAN can be too wide as well as too narrow."], "caution": "Some of these results are doubtful; see the notes after them.", "structure": {"cell": {"a": 3.346, "c": 16.722}, "sites": [["Sc", "2a", 0, 0, 0], ["Al", "2c", "1/3", "2/3", 0.25], ["Al", "4f", "1/3", "2/3", 0.6295], ["C", "2d", "1/3", "2/3", 0.75], ["C", "4f", "1/3", "2/3", 0.0869]], "relaxed_in": "r²SCAN", "starting_structure": "a measured one from the Crystallography Open Database"}, "values": {"host_band_gap_eV": 0.74, "stable_charges": [1, 0], "further_charges_may_be_stable": true, "transition_levels": [{"charges": "+1/0", "above_valence_band_eV": 0.74, "below_conduction_band_eV": 0.0, "kind": "shallow donor"}]}, "ground_state": {"method": "r²SCAN", "program": "our DFT code", "energy_above_hull_meV_per_atom": 0, "magnetic_order": "none"}, "notes_on_the_results": {"notes": ["Charges from +1 to −1 were calculated, in a supercell of 126 atoms whose images lie 10.0 Å apart. There, at one mean-value k-point, away from Γ, VASP relaxed eight defect structures with PBEsol, and then, with r²SCAN, the best at each charge that the defect held. A relaxation stops, often at its first step in the second functional, once it is predicted to gain under 4 meV more in the first or 8 meV in the second, and that gain is counted. One that runs out of steps may have up to 50 meV left. The size correction (after Kumagai and Oba) uses a static permittivity of 22 to over 200 by axis. Of two sites it is on the one that is lowest at a charge of +1, by 0.52 eV in PBEsol. Its other charges were started only there, and on another site its levels may differ.", "VASP then ran HSE06 on two of the defect's structures and on the perfect cell, with the atoms held. Those are the states that were stable in r²SCAN or might become so, and the hybrid hasn't tested any other charge. The valence-band top is the perfect cell's highest level, moved by r²SCAN's step from its k-point to the true top, and the gap of 0.7 eV is HSE06's by our DFT code.", "As the Fermi level rises through the gap, the defect's charge goes from +1 to 0. (+1/0) is shallow: no deeper state of its electron was found, and a hydrogen-like model with a calculated band mass of 0.39 free-electron masses binds it by under 0.01 eV. No negative state was found to be stable in the gap.", "Counting from the valence-band top, the study from r²SCAN's energies, in the same gap, has (+1/0) shallow, under 0.01 eV from the conduction-band bottom by a hydrogen-like model.", "At a charge of +1, it has 3 C at 1.54 Å, where Al had 3 C at 1.93 Å.", "In HSE06 some of the charge is in a band at a charge of 0, so that state is left out.", "At a charge of −1 the extra electrons spread widely from each of the search's usual starting structures that settled in PBEsol, whose conduction band lies too low. So three distorted starting structures were relaxed again at a k-point where that band lies 0.28 eV higher. None gave a settled structure with those electrons localised in the gap. A DX centre isn't ruled out.", "These further numbers aren't settled. A state at a charge of 0 isn't counted, since some of the charge is in a band. If it is counted, then by HSE06's own states, at +1 and 0, (+1/0) lies 0.34 eV inside the conduction band. The energy of so spread an electron depends on the cell. At its one k-point, the perfect crystal's lowest empty level lies 0.52 eV above the conduction-band bottom, and the electron gains up to 0.09 eV by exchange with itself."]}, "run_times": {"this_property": ["Our DFT code, r²SCAN single point (14 atoms, 98 k-points): 6 s on 4 vCPUs (AMD EPYC).", "Our DFT code, HSE06 single point (14 atoms, 128 k-points): 22 s on 16 vCPUs (AMD EPYC).", "Our DFT code, r²SCAN single point with band energies (14 atoms, 162 k-points, bands at 4 k-points): 6 s on 4 vCPUs (AMD EPYC).", "Our DFT code, r²SCAN DFPT Γ-point phonons, permittivity and Born charges with their ground state (14 atoms, 128 k-points, 363-point k-mesh for the density and further k-points of its own for the field's response): 25 s on 16 vCPUs (AMD EPYC).", "Our DFT code, r²SCAN DFPT Γ-point phonons with their ground state (14 atoms, 507 k-points): 32 s on 16 vCPUs (AMD EPYC).", "pydefect, finite-size charge corrections, 8 runs: 3 to 6 s each on 4 vCPUs, summing to 35 s.", "Its runs, timed or not, include those on the perfect crystal, and the semilocal search for the defect's structures."]}}